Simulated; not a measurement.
{"formula": "La5Si2As", "space_group": "I4/mcm", "property": "relaxed structure and formation energy", "method": {"name": "r²SCAN", "program": "dft", "known_error": "On alloys and other crystals with few anions or none in our tests, it missed measured formation enthalpies by 0.05 eV per atom and volumes by 1.5% on average. Its competing phases and elements may have used any of our builds. Put on one zero, their energies agreed within 0.13 meV per atom in nine of ten, but about one magnetic run in fifty ended in another state."}, "notes": ["A learned potential took the relaxation's first steps, and DFT finished it. No distortion of lower symmetry was looked for, except any that an order of spins or orbitals brings, so the crystal may be unstable against one.", "The hull is built from a list of measured and predicted phases of these elements, in the same method. Most of those were relaxed by a learned potential and then loosely by DFT, which in a few left the potential's cell as it was.", "The states at the Fermi level are averaged over about 0.1 eV.", "A label such as La1 counts that element's sites, in the structure's order.", "Our list of phases has no other structure of this formula, so none was compared.", "r²SCAN can give a metal moments that are too large, or that the real one lacks, and can choose the wrong order."], "structure": {"cell": {"a": 8.011, "c": 14.096}, "sites": [["La", "4c", 0, 0, 0], ["La", "16l", 0.1754, 0.6754, 0.1454], ["Si", "8h", 0.3874, 0.8874, 0], ["As", "4a", 0, 0, 0.25]], "relaxed_in": "r²SCAN", "before_relaxation": {"source": "a calculated one from the Alexandria database", "space_group": "I4/mcm", "cell": {"a": 7.994, "c": 13.92}, "sites": [["La", "4c", 0, 0, 0], ["La", "16l", 0.1758, 0.6758, 0.1467], ["Si", "8h", 0.3851, 0.8851, 0], ["As", "4a", 0, 0, 0.25]]}}, "values": {"formation_energy_eV_per_atom": -0.867, "energy_above_hull_meV_per_atom": 43, "cohesive_energy_eV_per_atom": 4.85, "band_gap_eV": 0.0, "states_at_fermi_level_per_eV_per_atom": 0.67, "unenhanced_sommerfeld_coefficient_mJ_per_K2_per_mol_of_atoms": 1.59, "density_g_per_cm3": 6.06, "volume_Å3_per_atom": 28.27, "magnetic_order": "ferromagnetic", "kind_of_order_is_decided_in_this_method": true, "net_moment_μB_per_formula_unit": 1.83, "dimensions_of_bonding": 3, "is_polar": false, "nearest_neighbours_Å": {"Si–Si": 2.55, "La–Si": 3.13, "La–As": 3.3}, "neighbours": {"La1": "4 Si at 3.23 Å, 2 As at 3.52 Å and 8 La at 3.60 Å", "La2": "3 Si (2 at 3.13 and 1 at 3.16 Å), 2 As at 3.30 Å and 11 La at 3.40 to 4.18 Å", "Si": "1 Si at 2.55 Å and 8 La (4 at 3.13, 2 at 3.16 and 2 at 3.23 Å)", "As": "10 La (8 at 3.30 and 2 at 3.52 Å)"}, "lowest_mixture_of_other_formulas": [{"formula": "La5Si3", "space_group": "I4/mcm", "share_of_atoms": 0.667, "formation_energy_eV_per_atom": -0.676, "structure_is_from": "the Materials Project"}, {"formula": "LaAs", "space_group": "Fm-3m", "share_of_atoms": 0.25, "formation_energy_eV_per_atom": -1.838, "structure_is_from": "the Materials Project"}, {"formula": "La", "share_of_atoms": 0.083}], "energy_above_that_mixture_meV_per_atom": 43}, "notes_on_the_results": {"notes": ["The formation energy is relative to double hcp La, diamond Si and black As (not its usual form).", "The relaxed crystal is itself among the listed phases, one from Alexandria."]}, "run_times": {"relaxation_and_ground_state": ["The learned potential PET-MAD, first guess at the structure, which DFT may not use (16 atoms): 13 s on 4 vCPUs (AMD EPYC).", "r²SCAN single point, 2 runs (16 atoms): 17 s (5×5×5 k-mesh, light settings) and 21 s (3×3×3 k-mesh, spin-polarised) on 4 vCPUs (AMD EPYC).", "r²SCAN single point, 12 runs (spin-polarised): from 10 s (16 atoms, 5×5×5 k-mesh, light settings) to 99 s (64 atoms, 50 k-points) on 16 vCPUs, summing to 7.8 min.", "r²SCAN relaxation, 3 runs (spin-polarised): from 32 s (16 atoms, 5×5×5 k-mesh, 5 steps) to 1.8 min (64 atoms, 32 k-points, 4 steps) on 16 vCPUs (AMD EPYC), summing to 3.1 min.", "r²SCAN single point with band energies (16 atoms, 200 k-points, bands at 61 k-points, spin-polarised): 73 s on 16 vCPUs (AMD EPYC).", "Together these used 3.3 vCPU-hours."]}}